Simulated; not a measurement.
{"formula": "Ba2ZnS3", "space_group": "Pnma", "property": "shifts of the vibrations at Γ with pressure", "method": {"name": "harmonic modes at Γ, from force constants by displacements in r²SCAN+rVV10, in cells with 2% less and more volume, with the shape and atoms relaxed", "program": "The DFT code, with our own scripts for the modes and their slopes", "known_error": "In our tests on 14 insulators without moments, half of 62 measured slopes, all under 10 cm⁻¹ per GPa, were met within 0.4, and nine in ten within 1.1."}, "notes": ["A Grüneisen parameter is −d ln ν/d ln V, and a slope is that times the frequency over the bulk modulus, both at zero pressure and 0 K.", "Under 50 cm⁻¹ neither a Grüneisen parameter nor a slope counts as a value, since a small error in the forces can change them much.", "In our tests, two codes' Grüneisen parameters differed by up to 0.15 for lines above 170 cm⁻¹, and mostly by up to 0.4 for those from 90 to 150, and none under 90 was compared. For a line near 90 cm⁻¹ that pressure softens fast, they were −5.9 and −4.4.", "Polar modes are taken at their transverse frequencies.", "The remaining notes are on the crystal's structure and ground state.", "The gap in r²SCAN+rVV10 is typically 20 to 30% too narrow, by our tests."], "structure": {"cell": {"a": 12.024, "b": 4.188, "c": 12.596}, "sites": [["Ba", "4c", 0.0114, 0.25, 0.1741], ["Ba", "4c", 0.1732, 0.25, 0.5184], ["Zn", "4c", 0.2551, 0.25, 0.804], ["S", "4c", 0.1354, 0.25, 0.9474], ["S", "4c", 0.2759, 0.25, 0.2091], ["S", "4c", 0.44, 0.25, 0.8602]], "relaxed_in": "r²SCAN+rVV10", "starting_structure": "a measured one from the Crystallography Open Database"}, "values": {"highest_mode_slope_cm-1_per_GPa": 4.8, "highest_mode_gruneisen_parameter": 0.74, "least_gruneisen_parameter_of_modes_from_50_cm-1": 0.73, "modes": [{"frequency_cm-1": 46, "symmetry": "B1g", "allowed_in": "Raman", "gruneisen_parameter": null, "slope_cm-1_per_GPa": null, "kinetic_energy_and_motion": "Ba 69%, S 18%"}, {"frequency_cm-1": 55, "symmetry": "B3g", "allowed_in": "Raman", "gruneisen_parameter": 1.1, "slope_cm-1_per_GPa": 1.2, "kinetic_energy_and_motion": "Ba 63%, Zn 22%"}, {"frequency_cm-1": 59, "symmetry": "Ag", "allowed_in": "Raman", "gruneisen_parameter": 1.1, "slope_cm-1_per_GPa": 1.3, "kinetic_energy_and_motion": "Ba 65%, Zn 20%, S 16%"}, {"frequency_cm-1": 59, "symmetry": "Au", "allowed_in": "neither Raman nor infrared", "gruneisen_parameter": 1.6, "slope_cm-1_per_GPa": 1.9, "kinetic_energy_and_motion": "Ba 83%"}, {"frequency_cm-1": 62, "symmetry": "B1u", "allowed_in": "infrared", "gruneisen_parameter": 1.3, "slope_cm-1_per_GPa": 1.6, "kinetic_energy_and_motion": "Ba 85%"}, {"frequency_cm-1": 64, "symmetry": "B3u", "allowed_in": "infrared", "gruneisen_parameter": 1.4, "slope_cm-1_per_GPa": 1.9, "kinetic_energy_and_motion": "Ba 89%"}, {"frequency_cm-1": 64, "symmetry": "B3g", "allowed_in": "Raman", "gruneisen_parameter": 0.8, "slope_cm-1_per_GPa": 1.1, "kinetic_energy_and_motion": "Ba 90%"}, {"frequency_cm-1": 65, "symmetry": "Ag", "allowed_in": "Raman", "gruneisen_parameter": 1.8, "slope_cm-1_per_GPa": 2.3, "kinetic_energy_and_motion": "Ba 63%, Zn 19%, S 18%"}, {"frequency_cm-1": 66, "symmetry": "Au", "allowed_in": "neither Raman nor infrared", "gruneisen_parameter": 2.4, "slope_cm-1_per_GPa": 3.3, "kinetic_energy_and_motion": "Ba 85%"}, {"frequency_cm-1": 71, "symmetry": "Ag", "allowed_in": "Raman", "gruneisen_parameter": 2.3, "slope_cm-1_per_GPa": 3.3, "kinetic_energy_and_motion": "Ba 90%"}, {"frequency_cm-1": 73, "symmetry": "B2g", "allowed_in": "Raman", "gruneisen_parameter": 1.3, "slope_cm-1_per_GPa": 2.0, "kinetic_energy_and_motion": "Ba 91%"}, {"frequency_cm-1": 76, "symmetry": "B1g", "allowed_in": "Raman", "gruneisen_parameter": 2.1, "slope_cm-1_per_GPa": 3.2, "kinetic_energy_and_motion": "Ba 99%"}, {"frequency_cm-1": 77, "symmetry": "B2u", "allowed_in": "infrared", "gruneisen_parameter": 1.7, "slope_cm-1_per_GPa": 2.7, "kinetic_energy_and_motion": "Ba 94%"}, {"frequency_cm-1": 86, "symmetry": "B1u", "allowed_in": "infrared", "gruneisen_parameter": 1.4, "slope_cm-1_per_GPa": 2.5, "kinetic_energy_and_motion": "Ba 72%, Zn 21%"}, {"frequency_cm-1": 89, "symmetry": "Au", "allowed_in": "neither Raman nor infrared", "gruneisen_parameter": 1.0, "slope_cm-1_per_GPa": 1.7, "kinetic_energy_and_motion": "Zn 67%, Ba 18%, S 15%"}, {"frequency_cm-1": 89, "symmetry": "B3u", "allowed_in": "infrared", "gruneisen_parameter": 1.8, "slope_cm-1_per_GPa": 3.3, "kinetic_energy_and_motion": "Ba 79%, Zn 15%"}, {"frequency_cm-1": 89, "symmetry": "B2g", "allowed_in": "Raman", "gruneisen_parameter": 1.9, "slope_cm-1_per_GPa": 3.4, "kinetic_energy_and_motion": "Ba 93%"}, {"frequency_cm-1": 91, "symmetry": "B1g", "allowed_in": "Raman", "gruneisen_parameter": 1.0, "slope_cm-1_per_GPa": 1.8, "kinetic_energy_and_motion": "Zn 69%, Ba 20%"}, {"frequency_cm-1": 92, "symmetry": "B2g", "allowed_in": "Raman", "gruneisen_parameter": 2.0, "slope_cm-1_per_GPa": 3.7, "kinetic_energy_and_motion": "Ba 94%"}, {"frequency_cm-1": 97, "symmetry": "B3g", "allowed_in": "Raman", "gruneisen_parameter": 1.7, "slope_cm-1_per_GPa": 3.3, "kinetic_energy_and_motion": "Zn 60%, Ba 32%"}, {"frequency_cm-1": 97, "symmetry": "B2u", "allowed_in": "infrared", "gruneisen_parameter": 1.5, "slope_cm-1_per_GPa": 3.0, "kinetic_energy_and_motion": "Zn 63%, Ba 29%"}, {"frequency_cm-1": 105, "symmetry": "Ag", "allowed_in": "Raman", "gruneisen_parameter": 1.1, "slope_cm-1_per_GPa": 2.3, "kinetic_energy_and_motion": "Ba 64%, Zn 29%"}, {"frequency_cm-1": 106, "symmetry": "B3u", "allowed_in": "infrared", "gruneisen_parameter": 1.3, "slope_cm-1_per_GPa": 2.9, "kinetic_energy_and_motion": "Ba 91%"}, {"frequency_cm-1": 109, "symmetry": "B2g", "allowed_in": "Raman", "gruneisen_parameter": 1.2, "slope_cm-1_per_GPa": 2.5, "kinetic_energy_and_motion": "Zn 50%, Ba 29%, S 21%"}, {"frequency_cm-1": 110, "symmetry": "B3u", "allowed_in": "infrared", "gruneisen_parameter": 1.6, "slope_cm-1_per_GPa": 3.4, "kinetic_energy_and_motion": "Zn 53%, S 38%"}, {"frequency_cm-1": 111, "symmetry": "B1u", "allowed_in": "infrared", "gruneisen_parameter": 2.0, "slope_cm-1_per_GPa": 4.5, "kinetic_energy_and_motion": "Zn 45%, Ba 34%, S 21%"}, {"frequency_cm-1": 111, "symmetry": "B2g", "allowed_in": "Raman", "gruneisen_parameter": 1.2, "slope_cm-1_per_GPa": 2.8, "kinetic_energy_and_motion": "Zn 63%, S 24%"}, {"frequency_cm-1": 116, "symmetry": "B1u", "allowed_in": "infrared", "gruneisen_parameter": 1.5, "slope_cm-1_per_GPa": 3.5, "kinetic_energy_and_motion": "Ba 87%"}, {"frequency_cm-1": 122, "symmetry": "Ag", "allowed_in": "Raman", "gruneisen_parameter": 1.9, "slope_cm-1_per_GPa": 4.5, "kinetic_energy_and_motion": "Zn 35%, Ba 35%, S 30%"}, {"frequency_cm-1": 126, "symmetry": "B3u", "allowed_in": "infrared", "gruneisen_parameter": 1.4, "slope_cm-1_per_GPa": 3.5, "kinetic_energy_and_motion": "Ba 42%, Zn 41%, S 17%"}, {"frequency_cm-1": 127, "symmetry": "B2g", "allowed_in": "Raman", "gruneisen_parameter": 1.2, "slope_cm-1_per_GPa": 3.1, "kinetic_energy_and_motion": "Ba 61%, Zn 28%"}, {"frequency_cm-1": 127, "symmetry": "Ag", "allowed_in": "Raman", "gruneisen_parameter": 1.8, "slope_cm-1_per_GPa": 4.5, "kinetic_energy_and_motion": "Ba 63%, Zn 20%, S 17%"}, {"frequency_cm-1": 128, "symmetry": "B1u", "allowed_in": "infrared", "gruneisen_parameter": 2.1, "slope_cm-1_per_GPa": 5.4, "kinetic_energy_and_motion": "Ba 42%, Zn 31%, S 27%"}, {"frequency_cm-1": 163, "symmetry": "B2u", "allowed_in": "infrared", "gruneisen_parameter": 1.9, "slope_cm-1_per_GPa": 6.1, "kinetic_energy_and_motion": "S 87%"}, {"frequency_cm-1": 166, "symmetry": "B3g", "allowed_in": "Raman", "gruneisen_parameter": 1.9, "slope_cm-1_per_GPa": 6.3, "kinetic_energy_and_motion": "S 88%"}, {"frequency_cm-1": 166, "symmetry": "B1g", "allowed_in": "Raman", "gruneisen_parameter": 1.8, "slope_cm-1_per_GPa": 6.1, "kinetic_energy_and_motion": "S 85%"}, {"frequency_cm-1": 167, "symmetry": "Au", "allowed_in": "neither Raman nor infrared", "gruneisen_parameter": 2.0, "slope_cm-1_per_GPa": 6.7, "kinetic_energy_and_motion": "S 87%"}, {"frequency_cm-1": 169, "symmetry": "Au", "allowed_in": "neither Raman nor infrared", "gruneisen_parameter": 1.4, "slope_cm-1_per_GPa": 4.8, "kinetic_energy_and_motion": "S 91%"}, {"frequency_cm-1": 170, "symmetry": "Ag", "allowed_in": "Raman", "gruneisen_parameter": 2.04, "slope_cm-1_per_GPa": 7.0, "kinetic_energy_and_motion": "S 88%"}, {"frequency_cm-1": 170, "symmetry": "B1g", "allowed_in": "Raman", "gruneisen_parameter": 1.6, "slope_cm-1_per_GPa": 5.5, "kinetic_energy_and_motion": "S 95%"}, {"frequency_cm-1": 171, "symmetry": "B2u", "allowed_in": "infrared", "gruneisen_parameter": 1.56, "slope_cm-1_per_GPa": 5.4, "kinetic_energy_and_motion": "S 91%"}, {"frequency_cm-1": 173, "symmetry": "B3g", "allowed_in": "Raman", "gruneisen_parameter": 1.6, "slope_cm-1_per_GPa": 5.6, "kinetic_energy_and_motion": "S 89%"}, {"frequency_cm-1": 176, "symmetry": "B1u", "allowed_in": "infrared", "gruneisen_parameter": 1.72, "slope_cm-1_per_GPa": 6.1, "kinetic_energy_and_motion": "S 94%"}, {"frequency_cm-1": 177, "symmetry": "B3u", "allowed_in": "infrared", "gruneisen_parameter": 1.98, "slope_cm-1_per_GPa": 7.0, "kinetic_energy_and_motion": "S 84%"}, {"frequency_cm-1": 190, "symmetry": "B2g", "allowed_in": "Raman", "gruneisen_parameter": 1.65, "slope_cm-1_per_GPa": 6.3, "kinetic_energy_and_motion": "S 96%"}, {"frequency_cm-1": 201, "symmetry": "B3u", "allowed_in": "infrared", "gruneisen_parameter": 1.25, "slope_cm-1_per_GPa": 5.1, "kinetic_energy_and_motion": "S 82%"}, {"frequency_cm-1": 203, "symmetry": "B1u", "allowed_in": "infrared", "gruneisen_parameter": 1.32, "slope_cm-1_per_GPa": 5.4, "kinetic_energy_and_motion": "S 72%, Zn 21%"}, {"frequency_cm-1": 204, "symmetry": "Ag", "allowed_in": "Raman", "gruneisen_parameter": 1.24, "slope_cm-1_per_GPa": 5.1, "kinetic_energy_and_motion": "S 84%"}, {"frequency_cm-1": 207, "symmetry": "B2g", "allowed_in": "Raman", "gruneisen_parameter": 1.64, "slope_cm-1_per_GPa": 6.8, "kinetic_energy_and_motion": "S 91%"}, {"frequency_cm-1": 214, "symmetry": "Ag", "allowed_in": "Raman", "gruneisen_parameter": 1.3, "slope_cm-1_per_GPa": 5.6, "kinetic_energy_and_motion": "S 69%, Zn 30%"}, {"frequency_cm-1": 215, "symmetry": "Au", "allowed_in": "neither Raman nor infrared", "gruneisen_parameter": 2.7, "slope_cm-1_per_GPa": 11.7, "kinetic_energy_and_motion": "S 90%; stretches Zn–S"}, {"frequency_cm-1": 215, "symmetry": "B3g", "allowed_in": "Raman", "gruneisen_parameter": 2.67, "slope_cm-1_per_GPa": 11.5, "kinetic_energy_and_motion": "S 91%; stretches Zn–S"}, {"frequency_cm-1": 216, "symmetry": "B1g", "allowed_in": "Raman", "gruneisen_parameter": 2.7, "slope_cm-1_per_GPa": 11.7, "kinetic_energy_and_motion": "S 89%; stretches Zn–S"}, {"frequency_cm-1": 216, "symmetry": "B2u", "allowed_in": "infrared", "gruneisen_parameter": 2.67, "slope_cm-1_per_GPa": 11.6, "kinetic_energy_and_motion": "S 91%; stretches Zn–S"}, {"frequency_cm-1": 228, "symmetry": "B3u", "allowed_in": "infrared", "gruneisen_parameter": 1.35, "slope_cm-1_per_GPa": 6.2, "kinetic_energy_and_motion": "S 82%"}, {"frequency_cm-1": 233, "symmetry": "B1u", "allowed_in": "infrared", "gruneisen_parameter": 1.1, "slope_cm-1_per_GPa": 5.2, "kinetic_energy_and_motion": "S 89%"}, {"frequency_cm-1": 236, "symmetry": "B2g", "allowed_in": "Raman", "gruneisen_parameter": 1.11, "slope_cm-1_per_GPa": 5.3, "kinetic_energy_and_motion": "S 95%"}, {"frequency_cm-1": 239, "symmetry": "B1u", "allowed_in": "infrared", "gruneisen_parameter": 1.14, "slope_cm-1_per_GPa": 5.5, "kinetic_energy_and_motion": "S 83%"}, {"frequency_cm-1": 241, "symmetry": "B3u", "allowed_in": "infrared", "gruneisen_parameter": 1.12, "slope_cm-1_per_GPa": 5.5, "kinetic_energy_and_motion": "S 81%, Zn 18%"}, {"frequency_cm-1": 244, "symmetry": "Ag", "allowed_in": "Raman", "gruneisen_parameter": 1.28, "slope_cm-1_per_GPa": 6.3, "kinetic_energy_and_motion": "S 93%"}, {"frequency_cm-1": 266, "symmetry": "B2g", "allowed_in": "Raman", "gruneisen_parameter": 1.05, "slope_cm-1_per_GPa": 5.6, "kinetic_energy_and_motion": "S 84%"}, {"frequency_cm-1": 291, "symmetry": "B1u", "allowed_in": "infrared", "gruneisen_parameter": 0.93, "slope_cm-1_per_GPa": 5.5, "kinetic_energy_and_motion": "S 79%, Zn 21%; stretches Zn–S"}, {"frequency_cm-1": 292, "symmetry": "B3u", "allowed_in": "infrared", "gruneisen_parameter": 0.9, "slope_cm-1_per_GPa": 5.3, "kinetic_energy_and_motion": "S 84%, Zn 15%; stretches Zn–S"}, {"frequency_cm-1": 294, "symmetry": "Ag", "allowed_in": "Raman", "gruneisen_parameter": 0.82, "slope_cm-1_per_GPa": 4.9, "kinetic_energy_and_motion": "S 84%; stretches Zn–S"}, {"frequency_cm-1": 303, "symmetry": "B2g", "allowed_in": "Raman", "gruneisen_parameter": 0.73, "slope_cm-1_per_GPa": 4.4, "kinetic_energy_and_motion": "S 78%, Zn 21%; stretches Zn–S"}, {"frequency_cm-1": 313, "symmetry": "B3u", "allowed_in": "infrared", "gruneisen_parameter": 0.87, "slope_cm-1_per_GPa": 5.5, "kinetic_energy_and_motion": "S 86%; stretches Zn–S"}, {"frequency_cm-1": 313, "symmetry": "Ag", "allowed_in": "Raman", "gruneisen_parameter": 0.81, "slope_cm-1_per_GPa": 5.1, "kinetic_energy_and_motion": "S 85%; stretches Zn–S"}, {"frequency_cm-1": 317, "symmetry": "B1u", "allowed_in": "infrared", "gruneisen_parameter": 0.8, "slope_cm-1_per_GPa": 5.1, "kinetic_energy_and_motion": "S 89%; stretches Zn–S"}, {"frequency_cm-1": 321, "symmetry": "B2g", "allowed_in": "Raman", "gruneisen_parameter": 0.74, "slope_cm-1_per_GPa": 4.8, "kinetic_energy_and_motion": "S 82%, Zn 17%; stretches Zn–S"}], "bulk_modulus_GPa": 50, "percent_change_of_axes_for_1_percent_of_volume": {"a": 0.33, "b": 0.38, "c": 0.28}}, "ground_state": {"method": "r²SCAN+rVV10", "program": "dft", "energy_above_hull_meV_per_atom": 0, "magnetic_order": "none"}, "notes_on_the_results": {"notes": ["A separate calculation of its harmonic spectrum, by frozen waves, found no imaginary mode at its own wavevectors."]}, "run_times": {"this_property": ["r²SCAN+rVV10 relaxation in a fixed cell, 6 runs (24 atoms, 81 k-points): from 21 s (2 steps) to 38 s (4 steps) on 16 vCPUs (AMD EPYC), summing to 2.9 min.", "r²SCAN+rVV10 finite-difference Γ-point phonons with their ground state, 3 runs (24 atoms, 32 k-points): 2.8 to 3.2 min each on 16 vCPUs (AMD EPYC), summing to 8.9 min.", "Together these used 3.2 vCPU-hours."]}}